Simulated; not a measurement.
{"formula": "C9H11NO5", "space_group": "P2_1", "property": "band gap", "method": {"name": "HSE06, without phonons or spin–orbit coupling, but for the values that name the coupling", "program": "dft", "known_error": "In our tests on crystals of molecules or rare-gas atoms, HSE06's gap was 2 to 4.6 eV narrower than our G₀W₀'s and 3.8 narrower than one measured band gap, though 0.3 above one edge of absorption."}, "notes": ["HSE06's band edges were sought on its k-mesh, at points where the ground state's bands lie at or near their edges, and where its own levels pointed to a narrower gap. So a place that symmetry doesn't fix is usually taken from those bands, and is only rough.", "Coordinates of k are in the reciprocal axes of the conventional cell."], "structure": {"cell": {"a": 8.132, "b": 6.168, "c": 9.223, "beta": 108.49}, "sites": [["C", "2a", 0.02, 0, 0.1683], ["C", "2a", 0.0319, 0.7889, 0.2546], ["C", "2a", 0.1032, 0.2761, 0.5579], ["C", "2a", 0.1427, 0.6222, 0.8829], ["C", "2a", 0.1665, 0.7885, 0.4147], ["C", "2a", 0.2921, 0.3, 0.8211], ["C", "2a", 0.3007, 0.5439, 0.8472], ["C", "2a", 0.4394, 0.4052, 0.3052], ["C", "2a", 0.4444, 0.2149, 0.775], ["H", "2a", 0.0575, 0.6596, 0.1837], ["H", "2a", 0.1419, 0.0845, 0.185], ["H", "2a", 0.1358, 0.7956, 0.9019], ["H", "2a", 0.2412, 0.6395, 0.4372], ["H", "2a", 0.25, 0.9302, 0.4359], ["H", "2a", 0.2968, 0.2161, 0.9273], ["H", "2a", 0.306, 0.6263, 0.7442], ["H", "2a", 0.3104, 0.448, 0.2308], ["H", "2a", 0.4184, 0.5868, 0.9394], ["H", "2a", 0.4576, 0.46, 0.4214], ["H", "2a", 0.4593, 0.2309, 0.3037], ["O", "2a", 0.0667, 0.7959, 0.5203], ["O", "2a", 0.0892, 0.4896, 0.9889], ["O", "2a", 0.2154, 0.2844, 0.4965], ["O", "2a", 0.4297, 0.0019, 0.7496], ["O", "2a", 0.4325, 0.8235, 0.2273], ["N", "2a", 0.127, 0.2439, 0.7091]], "relaxed_in": "r²SCAN+rVV10", "starting_structure": "a measured one from the Crystallography Open Database"}, "values": {"band_gap_eV": 5.91, "gap_type": "indirect, but nearly direct", "valence_top_at": "zone-boundary point k = (0.5, 0, −0.5)", "conduction_bottom_at": "zone-boundary point k = (0, 0, 0.5)", "least_direct_gap_eV": 5.94, "least_direct_gap_at": "near k = (0.31, 0, −0.46)", "band_gap_with_spin_orbit_eV": 5.91}, "ground_state": {"method": "r²SCAN+rVV10", "program": "dft", "energy_above_hull_meV_per_atom": 261, "band_gap_eV": 4.69, "magnetic_order": "none"}, "notes_on_the_results": {"notes": ["Spin–orbit coupling doesn't change the gap in r²SCAN on this structure, and so is taken not to change HSE06's."]}, "run_times": {"this_property": ["HSE06 single point with band energies (52 atoms, 18 k-points, bands at 7 k-points): 25 s on 16 vCPUs (AMD EPYC).", "r²SCAN single point, 2 runs (52 atoms): 6 s (24 k-points) and 17 s (96 k-points) on 16 vCPUs (AMD EPYC).", "r²SCAN single point with band energies, 3 runs (52 atoms, 24 k-points): from 16 s (bands at 20 k-points) to 17 s (bands at 23 k-points) on 16 vCPUs (AMD EPYC), summing to 50 s.", "r²SCAN+SOC single point with band energies (52 atoms, 24 k-points, with a search for the band edges over many further k-points): 79 s on 16 vCPUs (AMD EPYC).", "Together these used 47 vCPU-minutes.", "Of these, the runs added for a study of the band edges with spin–orbit coupling (methods run: r²SCAN, r²SCAN+SOC) used 41 vCPU-minutes.", "A calculation may also rest on runs that weren't added for it."]}}